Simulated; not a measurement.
{"formula": "YCoO3", "space_group": "Pnma", "property": "point defect", "of": {"defect": "interstitial O"}, "method": {"name": "DD-RSH-CAM supercell at one k-point, with the atoms held where r²SCAN left them after a search in PBEsol, and corrected for its size", "program": "VASP 6.6.1, with our DFT code for the band gap and the permittivities, and pydefect 0.10.1 for the correction"}, "notes": ["Charges from 0 to −2 were calculated, in a supercell of 80 atoms whose images lie 10.3 Å apart. There, at one mean-value k-point, away from Γ, VASP relaxed eight defect structures with PBEsol, and then, with r²SCAN, the best at each charge that the defect held. A relaxation stops, often at its first step in the second functional, once it is predicted to gain under 4 meV more in the first or 8 meV in the second, and that gain is counted. One that runs out of steps may have up to 50 meV left. The size correction (after Kumagai and Oba) uses a static permittivity of 16.7 to 17.5 by axis.", "VASP then ran DD-RSH-CAM on one of the defect's structures and on the perfect cell, with the atoms held. Those are the states that were stable in r²SCAN or might become so, and the hybrid hasn't tested any other charge. The valence-band top is the perfect cell's highest level, moved by r²SCAN's step from its k-point to the true top, and the gap of 4.6 eV is DD-RSH-CAM's by our DFT code. DD-RSH-CAM's share of exact exchange falls from 100% at short range to 12% at long range, which is the inverse of the crystal's electronic permittivity, and is half way between at 0.3 Å. Where a band edge is made of d levels whose shell isn't full, DD-RSH-CAM's gap can be far too wide: by 1 to 3 eV in the monoxides from MnO to NiO (Liu et al., 2020, J. Phys.: Condens. Matter 32, 015502). In our tests it is 0.7 eV too wide in TiO₂, whose shell is empty, and in LiCoO₂, whose cobalt has no moment, it is 6.5 eV where HSE06 gives 4.2.", "Only its likeliest places were calculated, so a lower one may have been missed. Only the nearest neighbours are listed, so longer bonds may be left out. The host's Co may turn high-spin beside a defect, which wasn't sought, so lower states may have been missed.", "The remaining notes are on the crystal's structure and ground state.", "A real form can lie above another if it is made at high pressure or temperature. DFT can also misrank two forms, as r²SCAN puts rutile above anatase, and hcp Co above bcc."], "caution": "Some of these results are doubtful; see the notes after them.", "structure": {"cell": {"a": 5.413, "b": 7.358, "c": 5.131}, "sites": [["Y", "4c", 0.0697, 0.25, 0.4816], ["Co", "4a", 0, 0, 0], ["O", "4c", 0.4739, 0.25, 0.5968], ["O", "8d", 0.2, 0.5488, 0.6945]], "relaxed_in": "r²SCAN", "starting_structure": "a calculated one from the Materials Project"}, "values": {"host_band_gap_eV": 4.58, "stable_charges": [0], "further_charges_may_be_stable": true, "transition_levels": []}, "ground_state": {"method": "r²SCAN", "program": "our DFT code", "energy_above_hull_meV_per_atom": 14, "magnetic_order": "none"}, "notes_on_the_results": {"notes": ["The defect is neutral at every Fermi level, with no level found in the gap. No positive state was found to be stable in the gap. No negative state was found to be stable in the gap.", "Counting from the valence-band top, the study from r²SCAN's energies, in HSE06's gap of 3.2 eV, has no level in the gap.", "At a charge of 0, it has 1 O at 1.42 Å, and one O atom has moved 0.8 Å away from it.", "At a charge of 0, DD-RSH-CAM leaves a force of 1.5 eV/Å, net of any in the perfect cell, on an atom, so that state might gain up to some tenths of an eV by relaxing.", "No run was made at a positive charge, since the search stops where PBEsol shows no level of the defect's own for more holes, so such a state isn't ruled out.", "The remaining notes are on the crystal's structure and ground state.", "The crystal lies 14 meV per atom above another structure of this formula, one from our own calculations in space group P2_1/m.", "At its size, the gap in r²SCAN is typically 20 to 40% too narrow, by our tests, and can be under half the real one."], "on_the_method": {"known_error": "This sort of defect wasn't checked systematically, but donors' levels deeper than 0.1 eV were 0.4 eV from measured ones on average, and anion vacancies' 0.2 eV."}}, "run_times": {"this_property": ["Our DFT code, r²SCAN DFPT permittivity and Born charges with their ground state (20 atoms, 120 k-points, further k-points of its own for the field's response): 68 s on 16 vCPUs (AMD EPYC).", "Our DFT code, RPA@r²SCAN dielectric matrix at one q-point with its ground state (20 atoms, 4 k-points, 852 empty bands, 150 eV screening cutoff): 19 s on 16 vCPUs (AMD EPYC).", "Our DFT code, DD-RSH-CAM single point (20 atoms, 90 k-points): 92 s on 16 vCPUs (AMD EPYC).", "Our DFT code, DD-RSH-CAM's screened stand-in single point with band energies (20 atoms, 90 k-points, bands at 4 k-points): 3.0 min on 16 vCPUs (AMD EPYC).", "Our DFT code, r²SCAN single point, 2 runs (20 atoms): 9 s (54 k-points) and 15 s (200 k-points) on 4 vCPUs (AMD EPYC).", "Our DFT code, HSE06 single point with band energies (20 atoms, 90 k-points, bands at 4 k-points): 3.4 min on 16 vCPUs (AMD EPYC).", "Our DFT code, r²SCAN single point with band energies (20 atoms, 96 k-points, bands at 4 k-points): 21 s on 4 vCPUs (AMD EPYC).", "Our DFT code, r²SCAN DFPT Γ-point phonons, permittivity and Born charges with their ground state (20 atoms, 120 k-points, further k-points of its own for the field's response): 3.2 min on 16 vCPUs (AMD EPYC).", "pydefect, finite-size charge corrections, 3 runs: 3 to 4 s each on 4 vCPUs, summing to 11 s.", "Its runs, timed or not, include those on the perfect crystal, and the semilocal search for the defect's structures."]}}